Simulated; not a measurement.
{"formula": "CoC8O4F4·4H2O", "space_group": "P-1", "property": "surface energy and band edges", "of": {"face": "(1 -1 0)", "terminations": ["half a plane of O, with H at 0.24 Å beneath it as cut", "half a plane of O, with H at 0.24 Å beneath it as cut"]}, "method": {"name": "r²SCAN+U+rVV10 (U = 2.3 eV on Co) on a slab, with HSE06 for the band edges that are marked so", "program": "dft", "known_error": "Magnets with a gap are untested, and on ten faces of other crystals ionisation energies were on average 0.8 eV too low in r²SCAN and 0.4 eV off in HSE06, and up to 1.7 and 1.1 too low. No slab in those tests had a U."}, "notes": ["The slab was started in the crystal's magnetic order, and no other was tried at the face.", "Layers, chains or molecules can stay where the learned potential left them, with forces under the limit, so the outer atoms' moves are unsure.", "The moments are sizes, for each element's outermost atoms, however deep those lie. Each is within a sphere whose radius is about 0.4 of its atom's shortest bond, so a change in that bond at the face changes the value by that alone.", "The cut leaves half of one plane on each side, and a face that ends in a whole plane can have very different values.", "The cut breaks 2.5 Co–O (2.09 Å) bonds per nm², besides 7.4 H···O (1.63 to 1.91 Å) hydrogen bonds, for the two new faces together.", "The slab's two sides end in the same planes, but their atoms may lie differently, so its energy and stress are their means, and any pair of numbers has one for each.", "The slab is bare and stoichiometric. A learned potential (PET-OMat) chose its cut and starting positions, from which r²SCAN+U+rVV10 relaxed it, with its middle held. A reconstruction may have been missed.", "The remaining notes are on the crystal's structure and ground state.", "In our tests on oxides, the gap in r²SCAN with a U missed measured ones by 0.5 eV on average, and was about as often too wide as too narrow.", "r²SCAN+U+rVV10 can choose the wrong magnetic order, or give one to a crystal that really has none."], "caution": "Some of these results are doubtful; see the notes after them.", "values": {"mean_surface_energy_J_per_m2": 0.31, "ionisation_energy_eV": [6.19, 6.08], "electron_affinity_eV": [2.96, 2.86], "ionisation_energy_hse06_eV": [6.65, 6.55], "electron_affinity_hse06_eV": [2.62, 2.52], "mean_tensile_surface_stress_averaged_over_directions_N_per_m": 0.4, "outer_atoms_move_out_from_slab_middle_A": [{"O": -0.44}, {"O": -0.42}], "moment_within_spheres_of_topmost_atoms_μB": [{"Co": 2.59}, {"Co": 2.6}], "their_moment_within_spheres_in_the_crystal_μB": [{"Co": 2.64}, {"Co": 2.64}]}, "structure": {"cell": {"a": 5.054, "b": 6.43, "c": 9.004, "alpha": 73.03, "beta": 91.15, "gamma": 74.65}, "sites": [["Co", "1a", 0, 0, 0], ["H", "2i", 0.1611, 0.174, 0.2119], ["H", "2i", 0.188, 0.5882, 0.0853], ["H", "2i", 0.3152, 0.6545, 0.9283], ["H", "2i", 0.4255, -0.0003, 0.1793], ["C", "2i", 0.1845, 0.3652, 0.7625], ["C", "2i", 0.3428, 0.4364, 0.6259], ["C", "2i", 0.3824, 0.3262, 0.5127], ["C", "2i", 0.4614, 0.6128, 0.6085], ["O", "2i", 0.0221, 0.5192, 0.8025], ["O", "2i", 0.2273, 0.1549, 0.8262], ["O", "2i", 0.2244, 0.0395, 0.1792], ["O", "2i", 0.2936, 0.6901, 0.0254], ["F", "2i", 0.264, 0.163, 0.5161], ["F", "2i", 0.4339, 0.7263, 0.7134]], "relaxed_in": "r²SCAN+U+rVV10 (U = 2.3 eV on Co)", "starting_structure": "a measured one from the Crystallography Open Database", "slab": {"atoms": 174, "thickness_A": 19.9, "surface_cell": {"a": 9.17, "b": 9.0, "gamma": 78.8}}}, "ground_state": {"method": "r²SCAN+U+rVV10", "program": "dft", "energy_above_hull_meV_per_atom": 202, "magnetic_order": "ferromagnetic", "kind_of_order_is_decided_in_this_method": false}, "notes_on_the_results": {"notes": ["Relaxing moves H atoms by up to 1.6 Å, so the values are of a face that has rearranged, and may no longer end as it was cut.", "In HSE06 the crystal and the slab may have their open shells in different states, so its band edges are less sure.", "In the slab's middle, the orbitals that have a U started from the crystal's own filling. Near its faces they went on from a thinner slab's, which had started from that too. The free atoms were slightly shaken. Some or all of the outer Co ions ended in another filling than the crystal's. The outer ions' other fillings weren't searched, and one may lie lower.", "Another cut of this face gives 0.25 J/m².", "The remaining notes are on the crystal's structure and ground state.", "Its volume ends 7% smaller than in the measured structure from which it began. The calculation leaves out thermal and zero-point expansion.", "The magnetic order is undecided, since the lowest states are too close to rank with confidence."]}, "run_times": {"this_property": ["The learned potential PET-OMat, first guess at the structure, which DFT may not use (29 atoms): 15 s on 4 vCPUs (AMD EPYC).", "The learned potential PET-OMat, screening and relaxations of candidate slabs, 5 runs: from 11 s (at most 96 atoms) to 8.9 min (at most 200 atoms, 1 face) on 16 vCPUs, summing to 26 min.", "r²SCAN+U+rVV10 relaxation in a fixed cell, 11 runs (spin-polarised): from 42 s (29 atoms, 48 k-points, 7 steps) to 5.5 min (116 atoms, 4 k-points, cell with vacuum, 14 steps) on 16 vCPUs (AMD EPYC), summing to 30 min.", "r²SCAN+U+rVV10 single point, 15 runs (spin-polarised): from 12 s (29 atoms, 48 k-points) to 3.4 min (174 atoms, 9 k-points, cell with vacuum) on 16 vCPUs, summing to 18 min.", "r²SCAN+U+rVV10 single point with band energies, 6 runs (spin-polarised): from 8 s (29 atoms, 24 k-points, bands at 1 k-point) to 5.3 min (174 atoms, 9 k-points, bands at 14 k-points, cell with vacuum) on 16 vCPUs (AMD EPYC), summing to 16 min.", "HSE06 single point with band energies (29 atoms, 24 k-points, bands at 2 k-points, spin-polarised): 57 s on 16 vCPUs (AMD EPYC).", "HSE06 single point, 4 runs (spin-polarised, cell with vacuum): from 4.1 min (58 atoms, 6 k-points) to 7.3 min (116 atoms, 4 k-points) on 16 vCPUs (AMD EPYC), summing to 23 min.", "Together these used 30 vCPU-hours.", "These runs were for 4 cuts of its faces together."]}}